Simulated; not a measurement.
{"formula": "LaMg4Ga2", "space_group": "P4_2/mnm", "property": "relaxed structure and formation energy", "method": {"name": "r²SCAN", "program": "dft", "known_error": "On alloys and other crystals with few anions or none in our tests, it missed measured formation enthalpies by 0.05 eV per atom and volumes by 1.5% on average. Its competing phases and elements may have used any of our builds. Put on one zero, their energies agreed within 0.13 meV per atom in nine of ten, but about one magnetic run in fifty ended in another state."}, "notes": ["A learned potential took the relaxation's first steps, and DFT finished it. No distortion of lower symmetry was looked for, except any that an order of spins or orbitals brings, so the crystal may be unstable against one.", "The hull is built from a list of measured and predicted phases of these elements, in the same method. Most of those were relaxed by a learned potential and then loosely by DFT, which in a few left the potential's cell as it was.", "The states at the Fermi level are averaged over about 0.1 eV.", "The formation energy is relative to double hcp La, hcp Mg and α-Ga."], "caution": "Some of these results are doubtful; see the notes after them.", "values": {"formation_energy_eV_per_atom": -0.336, "energy_above_hull_meV_per_atom": 37, "cohesive_energy_eV_per_atom": 2.69, "band_gap_eV": 0.0, "states_at_fermi_level_per_eV_per_atom": 0.53, "unenhanced_sommerfeld_coefficient_mJ_per_K2_per_mol_of_atoms": 1.25, "density_g_per_cm3": 3.91, "volume_Å3_per_atom": 22.78, "magnetic_order": "none", "dimensions_of_bonding": 3, "is_polar": false, "nearest_neighbours_Å": {"Mg–Ga": 2.77, "La–Ga": 3.34}, "neighbours": {"La": "6 Ga (4 at 3.34 and 2 at 3.50 Å) and 12 Mg (8 at 3.69 and 4 at 3.73 Å)", "Mg": "3 Ga (1 at 2.77 and 2 at 2.81 Å), 6 Mg (1 at 2.92, 4 at 3.17 and 1 at 3.20 Å) and 3 La (2 at 3.69 and 1 at 3.73 Å)", "Ga": "6 Mg (2 at 2.77 and 4 at 2.81 Å) and 3 La (2 at 3.34 and 1 at 3.50 Å)"}, "lowest_mixture_of_other_formulas": [{"formula": "LaMg2Ga2", "space_group": "I4/mmm", "share_of_atoms": 0.714, "formation_energy_eV_per_atom": -0.523, "structure_is_from": "OQMD"}, {"formula": "Mg", "share_of_atoms": 0.286}], "energy_above_that_mixture_meV_per_atom": 37}, "structure": {"cell": {"a": 8.482, "c": 4.433}, "sites": [["La", "2a", 0, 0, 0], ["Mg", "8i", 0.1646, 0.5919, 0], ["Ga", "4f", 0.2916, 0.2916, 0]], "relaxed_in": "r²SCAN", "before_relaxation": {"source": "a calculated one from the Alexandria database", "space_group": "P4_2/mnm", "cell": {"a": 8.519, "c": 4.44}, "sites": [["La", "2a", 0, 0, 0], ["Mg", "8i", 0.1628, 0.5935, 0], ["Ga", "4f", 0.2955, 0.2955, 0]]}}, "notes_on_the_results": {"notes": ["In a separate calculation of its elastic constants at 0 K, a strain lowered the structure's energy, so it came out mechanically unstable. These values are for it undistorted.", "Another structure of this formula, one from Alexandria in space group Cmmm, lies 31 meV per atom below the crystal. That structure has a formation energy of −0.367 eV per atom and 22.9 Å³ per atom, and is listed with 7 atoms in its primitive cell. On its own mesh of k-points, that structure's gap is zero in r²SCAN.", "No lower state came from starting with parallel or opposed spins."]}, "run_times": {"relaxation_and_ground_state": ["The learned potential PET-MAD, first guess at the structure, which DFT may not use (14 atoms): 12 s on 4 vCPUs (AMD EPYC).", "r²SCAN single point, 6 runs (14 atoms): from 8 s (108 k-points, light settings) to 20 s (108 k-points, spin-polarised, light settings) on 4 vCPUs (AMD EPYC), summing to 92 s.", "r²SCAN single point, 3 runs (spin-polarised, light settings): from 8 s (14 atoms, 108 k-points) to 15 s (28 atoms, 64 k-points) on 16 vCPUs (AMD EPYC), summing to 35 s.", "r²SCAN relaxation (14 atoms, 160 k-points, 5 steps): 10 s on 16 vCPUs (AMD EPYC).", "r²SCAN single point with band energies (14 atoms, 160 k-points, bands at 93 k-points): 11 s on 16 vCPUs (AMD EPYC).", "Together these used 22 vCPU-minutes."]}}